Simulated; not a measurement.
{"formula": "AgIn3P2Se2", "space_group": "P-4m2", "property": "point defect", "of": {"defect": "Ag vacancy"}, "method": {"name": "HSE06 supercell at one k-point, with the atoms held where r²SCAN+rVV10 left them after a search in PBEsol, and corrected for its size", "program": "VASP 6.6.1, with our DFT code for the band gap and the permittivities, and pydefect 0.10.1 for the correction"}, "notes": ["Charges from +1 to −1 were calculated, in a supercell of 64 atoms whose images lie 11.8 Å apart. There, at one mean-value k-point, away from Γ, VASP relaxed seven defect structures with PBEsol, and then, with r²SCAN+rVV10, the best at each charge that the defect held. A relaxation stops, often at its first step in the second functional, once it is predicted to gain under 4 meV more in the first or 8 meV in the second, and that gain is counted. One that runs out of steps may have up to 50 meV left. The size correction (after Kumagai and Oba) uses a static permittivity of 10.3 to 11.2 by axis, from our DFT code's perturbation theory with r²SCAN. That functional gives this crystal a direct gap of only 0.47 eV, so the permittivity is a rough one, from a coarse k-mesh that avoids the points of high symmetry.", "A shallow level's depth isn't the hybrid's own, since the model takes its mass and permittivity from the study in r²SCAN.", "The remaining notes are on the crystal's structure and ground state.", "r²SCAN+rVV10 puts Cu's and Ag's filled d levels too high, so such a compound's gap is typically 0.6 to 1.1 eV too narrow, and can close."], "caution": "Some of these results are doubtful; see the notes after them.", "values": {"host_band_gap_eV": 0.94, "stable_charges": [0, -1], "transition_levels": [{"charges": "0/-1", "above_valence_band_eV": 0.07, "below_conduction_band_eV": 0.88, "kind": "shallow acceptor"}]}, "structure": {"cell": {"a": 4.175, "c": 12.172}, "sites": [["Ag", "1a", 0, 0, 0], ["In", "1d", 0, 0, 0.5], ["In", "2f", 0.5, 0.5, 0.2597], ["P", "2g", 0, 0.5, 0.3795], ["Se", "2g", 0, 0.5, 0.8686]], "relaxed_in": "r²SCAN+rVV10", "starting_structure": "a calculated one, made by putting other elements into a structure from the Materials Project or the Crystallography Open Database and relaxing it with the learned potential PET-OMat"}, "ground_state": {"method": "r²SCAN+rVV10", "program": "our DFT code", "energy_above_hull_meV_per_atom": 12, "magnetic_order": "none"}, "notes_on_the_results": {"notes": ["VASP then ran HSE06 on three of the defect's structures and on the perfect cell, with the atoms held. Those are the states that were stable in r²SCAN or might become so, and the hybrid hasn't tested any other charge. The valence-band top is the perfect cell's highest level, moved by r²SCAN's step from its k-point to the true top, and the gap of 0.9 eV is HSE06's by our DFT code.", "As the Fermi level rises through the gap, the defect's charge goes from 0 to −1. (0/−1) is shallow: no deeper state of its hole was found, and a hydrogen-like model with a calculated band mass of 0.57 free-electron masses binds it by roughly 0.065 eV. No positive state was found to be stable in the gap (though the crossing (+1/−1) lies only 0.09 eV inside the valence band).", "Counting from the valence-band top, the study from r²SCAN+rVV10's energies, in the same gap, has (0/−1) shallow, about 0.065 eV from the valence-band top by a hydrogen-like model.", "At a charge of −1, its 4 nearest Se (at first 2.63 Å away) move about 0.25 Å inwards.", "In HSE06 some of the charge is in a band at a charge of 0, so that state is left out.", "These further numbers aren't settled. A state at a charge of 0 isn't counted, since some of the charge is in a band. If it is counted, then by HSE06's own states, at +1, 0 and −1, (0/−1) lies 0.10 eV above the valence-band top. The energy of so spread a hole depends on the cell. At its one k-point, the perfect crystal's highest filled level lies 0.08 eV below the valence-band top, and the hole gains up to 0.08 eV by exchange with itself."], "on_the_method": {"known_error": "This sort of defect wasn't checked systematically, but donors' levels deeper than 0.1 eV were 0.3 eV from measured ones on average, and anion vacancies' 0.5 eV."}}, "run_times": {"this_property": ["Our DFT code, r²SCAN single point, 2 runs (8 atoms): 8 s (50 k-points) and 14 s (243 k-points) on 4 vCPUs (AMD EPYC).", "Our DFT code, r²SCAN single point with band energies, 2 runs (8 atoms, 128 k-points): 12 s (bands at 3 k-points) and 20 s (bands at 78 k-points) on 4 vCPUs (AMD EPYC).", "Our DFT code, HSE06 single point, 2 runs (8 atoms, 147 k-points): 49 to 68 s each on 16 vCPUs (AMD EPYC).", "Our DFT code, r²SCAN single point with band energies (8 atoms, 147 k-points, bands at 4 k-points): 12 s on 4 vCPUs (AMD EPYC).", "Our DFT code, r²SCAN DFPT permittivity and Born charges with their ground state (8 atoms, 36 k-points): 3.8 min on 4 vCPUs (AMD EPYC).", "Our DFT code, r²SCAN DFPT Γ-point phonons with their ground state (8 atoms, 36 k-points): 12 min on 4 vCPUs (AMD EPYC).", "pydefect, finite-size charge corrections, 8 runs: 2 to 4 s each on 4 vCPUs (AMD EPYC), summing to 21 s.", "Its runs, timed or not, include those on the perfect crystal, and the semilocal search for the defect's structures."]}}